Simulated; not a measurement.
{"formula": "NaLi2VBr6", "space_group": "R3", "property": "effective masses", "method": {"name": "r²SCAN+U+rVV10 without spin–orbit coupling or phonons, as the bare bands' conductivity masses, averaged over each edge's carriers at 300 K", "program": "The DFT code and BoltzTraP2 26.3.1"}, "notes": ["A carrier's mass is the harmonic mean over directions.", "The distance to the next band is the least at one k-point, among the states within 0.1 eV of the edge.", "A density-of-states mass is that of one band with both spins which would hold as many carriers.", "The moments are held in their order, which a real crystal may have lost at 300 K. Another order, even of nearly the same energy, can halve or double a heavy mass.", "These masses can depend strongly on the U, and with the same U two codes differed by a quarter in one of our tests. Real carriers in such a crystal may hop as small polarons, which are left out.", "Coordinates of k are in the reciprocal axes of the conventional cell.", "The remaining notes are on the crystal's structure and ground state.", "In our tests on five chlorides and bromides, the gap in r²SCAN with a U was up to 1.5 eV too narrow.", "r²SCAN+U+rVV10 can choose the wrong magnetic order, or give one to a crystal that really has none."], "caution": "Some of these results are doubtful; see the notes after them.", "structure": {"cell": {"a": 6.751, "c": 18.594}, "sites": [["Na", "3a", 0, 0, 0], ["Li", "3a", 0, 0, 0.1872], ["Li", "3a", 0, 0, 0.6964], ["V", "3a", 0, 0, 0.5086], ["Br", "9b", 0.0171, 0.3461, 0.101], ["Br", "9b", 0.0418, 0.6868, 0.2586]], "relaxed_in": "r²SCAN+U+rVV10 (U = 1 eV on V)", "starting_structure": "a calculated one from the Alexandria database"}, "values": {"electron_mass_mₑ": 5.2, "electron_masses_by_direction_mₑ": {"in the ab plane": 5.9, "along c": 4.2}, "electron_density_of_states_mass_mₑ": 2.4, "effective_density_of_conduction_states_at_300_K_per_cm3": 9.4e+19, "conduction_bottom_at": "Γ", "distance_to_the_next_conduction_band_of_its_spin_eV": 1.4, "distance_to_the_conduction_bottom_of_the_other_spin_eV": 1.3, "hole_mass_mₑ": 4.1, "hole_masses_by_direction_mₑ": {"in the ab plane": 3.3, "along c": 7.8}, "hole_density_of_states_mass_mₑ": 6.3, "effective_density_of_valence_states_at_300_K_per_cm3": 3.9e+20, "valence_top_at": "near k = (0.51, −0.5, 0.01)", "distance_to_the_next_valence_band_of_its_spin_eV": 0.1, "distance_to_the_valence_top_of_the_other_spin_eV": 0.36}, "ground_state": {"method": "r²SCAN+U+rVV10", "program": "dft", "energy_above_hull_meV_per_atom": 32, "magnetic_order": "ferromagnetic"}, "notes_on_the_results": {"notes": ["The gap of these bands, 1.29 eV, is well under HSE06's, 2.55, but HSE06 can overstate the gaps of such compounds, so either may be the nearer."], "on_the_method": {"known_error": "We have no test on magnets or on bands as narrow as its electrons' and holes', whose masses depend strongly on the functional and the U, and whose real carriers often hop as small polarons."}}, "run_times": {"this_property": ["r²SCAN+U+rVV10 single point with band energies, 6 runs (10 atoms, 200 k-points, spin-polarised): from 17 s (bands at 1 k-point) to 57 s (bands at 320 k-points) on 16 vCPUs (Intel Xeon), summing to 3.6 min.", "BoltzTraP2, band interpolation and Boltzmann transport (10 atoms, 9 bands, 470 irreducible k-points): 6 s on 4 vCPUs (AMD EPYC).", "Together these used 58 vCPU-minutes."]}}